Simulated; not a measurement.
{"formula": "PdCrO2", "space_group": "R-3m", "property": "the elastic constants, and the bulk, shear and Young's moduli, in a hybrid", "method": {"name": "small strains in a hybrid, starting from the crystal as relaxed in PBE0", "program": "dft", "run_in": "PBE0", "by_quantity": ["bulk modulus: PBE0, Hill's mean"], "in_general": "The crystal is strained slightly along each independent direction, in the hybrid that relaxed it and its own magnetic order. Each cell's atoms are relaxed on a coarse k-mesh, and r²SCAN's change of stress on a fine one corrects for that, except in a magnetic or correlated insulator, or where a strain nearly closes r²SCAN's gap. The moduli are Hill's means at 0 K. The DFT code relaxes the crystal and each strained cell's atoms, and gives the stresses. Our own scripts combine them and fit the constants.", "caveats": ["The DFT code strained the relaxed crystal in PBE0. Its largest moment is 2.42 μB. Its stresses are corrected for a coarse k-mesh by runs of r²SCAN.", "Those differ slightly, which adds to the error of any difference between the runs, and can by itself fail a check."]}, "caution": "Some of these results are doubtful; see the notes after them.", "structure": {"cell": {"a": 2.937, "c": 17.961}, "sites": [["Pd", "3a", 0, 0, 0], ["Cr", "3b", 0, 0, 0.5], ["O", "6c", 0, 0, 0.1108]], "relaxed_in": "PBE0", "starting_structure": "a calculated one from the Materials Project"}, "values": {"bulk_modulus_in_GPa": 194, "shear_modulus_in_GPa": 80, "Young's_modulus_in_GPa": 211}, "notes_on_the_results": {"notes": ["The DFT code strained the relaxed crystal in PBE0. Its largest moment is 2.42 μB. Its stresses are corrected for a coarse k-mesh by runs of r²SCAN. r²SCAN has next to no gap there, so a second coarse mesh checks that correction. With unscreened exchange a metal's shear constants may be further off.", "Elastic constants in GPa (atoms relaxed under strains of about 2%, x along a and y in the plane of a and b, averaged over magnetic domains): C₁₁ = 271, C₁₂ = 105, C₁₃ = 134, C₃₃ = 574, C₄₄ = 53.0, C₁₄ = −5.7.", "A polycrystal, by Hill's mean: bulk modulus 194 GPa, shear modulus 79.8 GPa, Young's modulus 211 GPa, Poisson's ratio 0.32.", "With 36 k-points on the coarse mesh in place of 24, the bulk and shear moduli are 193 and 75.1 GPa, and single strains' stiffnesses move by up to 18%.", "Held at PBE0's lattice and not its own, and with its atoms relaxed, r²SCAN gives a bulk modulus of 193 GPa and a shear modulus of 69.0 GPa."], "on_the_method": {"caveats": ["r²SCAN has next to no gap there, so a second coarse mesh checks that correction. With unscreened exchange a metal's shear constants may be further off.", "With 36 k-points on the coarse mesh in place of 24, the bulk and shear moduli are 193 and 75.1 GPa, and single strains' stiffnesses move by up to 18%."]}}, "run_times": {"this_calculation": ["r²SCAN relaxation in a fixed cell for the elastic constants, 9 runs (16 atoms, 810 k-points, spin-polarised): from 2.2 min (4 steps) to 13 min (5 steps) on 16 vCPUs, summing to 48 min.", "PBE0 relaxation in a fixed cell for the elastic constants, 9 runs (16 atoms, 24 k-points, spin-polarised): from 2.1 min (3 steps) to 9.4 min (5 steps) on 16 vCPUs, summing to 38 min.", "r²SCAN single point for the elastic constants, 17 runs (16 atoms, spin-polarised): from 4 s (24 k-points) to 16 s (36 k-points) on 4 vCPUs (AMD EPYC), summing to 2.6 min.", "r²SCAN single point for the elastic constants, 9 runs (16 atoms, 810 k-points, spin-polarised): 46 s to 1.7 min each on 16 vCPUs (AMD EPYC), summing to 9.6 min.", "PBE0 single point for the elastic constants, 8 runs (16 atoms, 36 k-points, spin-polarised): 2.2 to 12 min each on 16 vCPUs, summing to 42 min.", "Together these used 37 vCPU-hours."]}}